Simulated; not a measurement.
{"subject": "A step of wet etching: the Si–Si bond of SiH(SiH₃)₂–SiH₃, attacked in water by H₂O₂ with H₃O⁺, as an oxidant, with 3 further water molecules", "context": "The cluster is a free molecule that stands for one site of silicon, with no lattice to hold it. The etchant is met in acid peroxide baths. Clusters and etchants are crossed systematically, so this needn't be a workable etch, and one step's rate isn't a film's etch rate.", "cluster_smiles": "[SiH3][SiH:1]([SiH3])[SiH3:2]", "etchant_smiles": "[OH:3][OH:4].[OH3+]", "numbered_atoms": "1 is the centre, 2 leaves it, and 3 or an atom like it attacks, and parts from 4. Protons on N, O, S and halogens are free to move, so the names are of the starting forms.", "total_charge": 1, "method": {"search": "A learned potential (OrbMol-v2), with a correction for the solvent that we fitted to DFT, searched at random for the complexes, intermediates and saddles, with protons passing directly or by way of the other molecules. It kept only paths on which the named etchant breaks the named bond, though a water may bind the centre too, and which leave the cluster's other bonds whole. So an attack by another of the molecules, on another bond or on a capping group may be faster. Most of that search ran on a quicker network that we taught to copy the potential, which then refined the lowest. A further search sought only a 1,2-shift, in which the oxidant's O binds one end of the bond, and the other end moves on to it as the oxidant splits. All structures are closed shells, so no path by way of radicals, or of the solid's own electrons and holes, was searched.", "structures_and_vibrations": "B3LYP-D4 in PySCF, in a C-PCM continuum of water with SMD's radii (but at least 2 Å for metals), then converged the lowest candidates, followed each saddle downhill to both its ends by relaxations in short steps, and gave the vibrations, by differences of its forces. Its basis is def2-SVP on H to F, and def2-TZVP on heavier atoms without the main groups' f functions, with diffuse functions on N, chalcogens and halogens. Every structure, vibration and energy here is from DFT or beyond. ", "energies": "Final energies are single points by PySCF, in the def2-TZVPD basis with density fitting, in SMD's continuum of water at 25 °C, with SMD18's radii for Br and I and at least 2 Å for each metal. Elements past Kr have def2's scalar-relativistic core potentials, and there is no other relativity, no spin–orbit coupling and no counterpoise correction. The second continuum is C-PCM, with 1.2 times the van der Waals radii (1.32 Å for H, and at least 2.4 Å for metals) and no surface tensions. The values in a vacuum are on the same structures. There most ions with two or more negative charges don't bind their last electrons, which only the basis holds in. CCSD(T) is a composite estimate of its basis limit in a vacuum, with ωB97M-V's solvation energy added: Hartree–Fock in quadruple zeta, MP2's correlation extrapolated from triple and quadruple zeta (both by PySCF), and Psi4's DLPNO-CCSD(T) less its local MP2 in triple zeta, with its normal cut-offs, but for a tight one on pairs and looser ones on triples. The bases are jun-cc-pV(n+d)Z for H, B to F and Al to Cl, cc-pwCVnZ for the d block, and aug-cc-pwCVnZ less its highest diffuse shell for the heavier p block, with core potentials from Cu on. The d block's outer cores and the heavier p block's d shells are correlated, and other cores are frozen. On 14 small reactions of ours, the local approximation was 0.014 eV (0.6% of their mean size) from canonical CCSD(T) on average, and at most 0.04 eV (3%), and bound every complex a little too weakly.", "charges_and_bond_orders": "Charges, Wiberg's bond orders (both in intrinsic atomic orbitals) and frontier levels are ωB97M-V's in SMD. Atoms are numbered by their lines in that point's own structure, and angles are in degrees.", "free_energies": "A free energy adds to each method's energy the zero-point and thermal terms of a rigid rotor and harmonic oscillator, with Grimme's free-rotor entropy for soft modes, at 1 mol/L. Each state is the lowest arrangement that was found for it, with no symmetry number or entropy of conformers, so values are for one bond. Changes of conformer and of hydrogen bonds, the moves of protons away from an intermediate's centre or within the reactants' and products' complexes, and a metal's uptake of water are all taken to be fast.", "barriers_and_rates": "The barrier is the largest rise in free energy along the path, from the separate reactants, their complex, or any intermediate that is reached before that rise's top. B3LYP-D4, with estimated thermal terms, judges which minima off the path are so reached. But where such a minimum seemed deep enough to raise the barrier, and its way in lay within about 30 kJ/mol of that top, ωB97M-V at 25 °C settles it for all methods. Every method's barrier is along the path that is lowest by ωB97M-V, which needn't be its own lowest. Rates are Eyring's, with no tunnelling or recrossing. The continuum is that of pure water at 25 °C at every temperature, which is a rough stand-in for a hot or concentrated bath, and its own entropy is counted in the energy. Bringing molecules together costs a gas's entropy here, so a barrier from the separate reactants probably grows too fast with temperature, by roughly 15 kJ/mol in 100 K, and these rates give no reliable activation energy."}, "known_errors": "These calculations missed their check against measurements, in every method. On 31 measured rates of molecules in water, ωB97M-V's barriers are 13 kJ/mol (17%) off on average, which is over a hundredfold in rate. It orders 49 of 53 clearly different pairs of molecules' rates rightly, but its differences are about as far off as the measured ones are large. Against 19 etch rates of Si, Ge and their compounds, each taken as one site's barrier, it's 27 kJ/mol (30%) off, and orders only 16 of 21 clear pairs rightly, so it doesn't predict selectivities. Its 22 activation energies are 30 kJ/mol (51%) too low on average. No molecule tested an oxidation, fluoride's attack on Si, or any bond of Si or Ge but Si–O, and nothing tested HfO₂, ZrO₂, a low-k film or any III–V compound but AlN. For Si–Si and Si–H bonds, ωB97M-V's barriers are 4 kJ/mol (5%) off on average against five etch rates of silicon, in baths with no oxidant. In our oxidations by peroxides, ωB97M-V is on average 14 kJ/mol (about 12% of the barrier) above CCSD(T) at 100 highest saddles whose O–O is over 1.7 Å, by up to 49, but on average level with it at 292 shorter ones. So a barrier with a long O–O is probably too high, and its choice between two mechanisms with unlike O–O lengths is unreliable. The products' complex is the lowest oxidised form that was found, which may lie further steps beyond the last saddle. In our own tests, three new searches in place of the one, with an earlier and less thorough way of following them up, moved 102 barriers by 4 kJ/mol (6%) on average, 13 of them by over 10, and by at most 26. Converging and vibrating the structures again in a triple-zeta basis on every atom moved 21 smaller cases' barriers by 1.2 kJ/mol (1.4%) on average, and by at most 4. The forces leave out the grid's response. Adding it, on a finer grid, moved 34 structures' free energies by 0.3 kJ/mol on average (0.4% of a typical barrier), and by at most 3.", "separate_reactants": {"about": "The zero of every level is the cluster alone at 1 mol/L, and the etchant together with its waters at 1 mol/L, each in the continuum. That leaves out the coming together of H₂O₂ and H₃O⁺ from a dilute bath, whose free energy is +17 kJ/mol by ωB97M-V at 1 mol/L, from three waters round each. The etchant's waters are arranged as in a further search, for forms with fewer hydrogen bonds, whose softer vibrations lower the free energy. ", "cluster": {"centre": "Si2", "centre's_charge": -0.0, "centre's_neighbours": [{"atoms": "Si2–Si4", "group": "SiH₃, which leaves", "length_ang": 2.346, "bond_order": 1.0, "charge": 0.41}, {"atoms": "Si2–Si1", "group": "SiH₃", "length_ang": 2.346, "bond_order": 1.0, "charge": 0.41, "angle_from_the_leaving_atom": 110}, {"atoms": "Si2–Si3", "group": "SiH₃", "length_ang": 2.346, "bond_order": 1.0, "charge": 0.41, "angle_from_the_leaving_atom": 110}, {"atoms": "Si2–H8", "group": "H", "length_ang": 1.491, "bond_order": 0.96, "charge": -0.09, "angle_from_the_leaving_atom": 109}], "highest_filled_eV": -9.767, "lowest_empty_eV": 1.078}, "etchant_with_its_waters": {"molecules": "H₂O₂ + H₃O⁺ + 3 H₂O", "highest_filled_eV": -10.837, "imaginary_modes_counted_as_real_per_cm": ["13i"]}}, "mechanism": "oxidation in one step", "lowest_path_found": [{"point": "the reactants' complex", "molecules": "Si₄H₁₀ + H₂O₂ + H₃O⁺ + 3 H₂O", "free_energy_at_25_C_kJ_per_mol": {"ωB97M-V": 33.4, "PBE0-D3(BJ)": 30.5, "r²SCAN-D4": 34.2, "LC-ωPBE-D3(BJ)": 31.7, "ωB97M-V in C-PCM": 42.6}, "energy_without_thermal_terms_by_ωB97M-V_kJ_per_mol": -22.5, "centre": "Si2", "centre's_charge": -0.01, "centre's_neighbours": [{"atoms": "Si2–Si4", "group": "SiH₃, which leaves", "length_ang": 2.347, "bond_order": 1.0, "charge": 0.42}, {"atoms": "Si2–Si1", "group": "SiH₃", "length_ang": 2.346, "bond_order": 1.0, "charge": 0.42, "angle_from_the_leaving_atom": 110}, {"atoms": "Si2–Si3", "group": "SiH₃", "length_ang": 2.346, "bond_order": 1.0, "charge": 0.41, "angle_from_the_leaving_atom": 109}, {"atoms": "Si2–H14", "group": "H", "length_ang": 1.489, "bond_order": 0.96, "charge": -0.1, "angle_from_the_leaving_atom": 108}]}, {"point": "saddle 1", "what": "Between the two ends of its descents, Si2–O6 forms, Si4–O6 forms, Si2–Si4 breaks, O5–O6 breaks, H23 moves from O9 to O7, H25 moves from O10 to O5 and H29 moves from O6 to O9.", "unstable_mode_per_cm": "316i", "that_mode_mostly_changes": ["O5–O6", "Si2–O6", "Si4–O6"], "free_energy_at_25_C_kJ_per_mol": {"ωB97M-V": 141.1, "PBE0-D3(BJ)": 133.4, "r²SCAN-D4": 110.5, "LC-ωPBE-D3(BJ)": 157.5, "ωB97M-V in C-PCM": 155.3}, "energy_without_thermal_terms_by_ωB97M-V_kJ_per_mol": 76.0, "centre": "Si2", "centre's_charge": -0.01, "centre's_neighbours": [{"atoms": "Si2–Si4", "group": "SiH₃(O), which leaves", "length_ang": 2.408, "bond_order": 0.83, "charge": 0.57}, {"atoms": "Si2–Si1", "group": "SiH₃", "length_ang": 2.345, "bond_order": 0.99, "charge": 0.39, "angle_from_the_leaving_atom": 125}, {"atoms": "Si2–Si3", "group": "SiH₃", "length_ang": 2.35, "bond_order": 0.99, "charge": 0.4, "angle_from_the_leaving_atom": 102}, {"atoms": "Si2–O6", "group": "O(O)(Si)", "length_ang": 2.677, "bond_order": 0.11, "charge": -0.52, "hydrogen_bonds_accepted": 1, "angle_from_the_leaving_atom": 44}, {"atoms": "Si2–H14", "group": "H", "length_ang": 1.495, "bond_order": 0.94, "charge": -0.11, "angle_from_the_leaving_atom": 107}], "other_changing_bonds": [{"atoms": "Si4–O6", "length_ang": 1.935, "bond_order": 0.34}, {"atoms": "O5–O6", "length_ang": 1.56, "bond_order": 0.85}, {"atoms": "O5–H25", "length_ang": 1.053, "bond_order": 0.6}, {"atoms": "O6–H29", "length_ang": 1.734, "bond_order": 0.11}, {"atoms": "O7–H23", "length_ang": 1.075, "bond_order": 0.57}, {"atoms": "O9–H23", "length_ang": 1.404, "bond_order": 0.26}, {"atoms": "O10–H25", "length_ang": 1.468, "bond_order": 0.23}]}, {"point": "the products' complex", "molecules": "Si₄H₁₀O + H₃O⁺ + 4 H₂O", "free_energy_at_25_C_kJ_per_mol": {"ωB97M-V": -460.0, "PBE0-D3(BJ)": -440.9, "r²SCAN-D4": -450.0, "LC-ωPBE-D3(BJ)": -452.2, "ωB97M-V in C-PCM": -462.7}, "energy_without_thermal_terms_by_ωB97M-V_kJ_per_mol": -518.4, "centre": "Si2", "centre's_charge": 0.65, "centre's_neighbours": [{"atoms": "Si2–Si4", "group": "SiH₃(O), which leaves", "length_ang": 3.102, "bond_order": 0, "charge": 1.01}, {"atoms": "Si2–Si1", "group": "SiH₃", "length_ang": 2.35, "bond_order": 0.97, "charge": 0.38}, {"atoms": "Si2–Si3", "group": "SiH₃", "length_ang": 2.351, "bond_order": 0.97, "charge": 0.37}, {"atoms": "Si2–O6", "group": "O(Si)", "length_ang": 1.678, "bond_order": 0.69, "charge": -1.0, "hydrogen_bonds_accepted": 1}, {"atoms": "Si2–H14", "group": "H", "length_ang": 1.49, "bond_order": 0.92, "charge": -0.13}]}], "barrier": {"at_25_C_kJ_per_mol": {"ωB97M-V": 141.1, "PBE0-D3(BJ)": 133.4, "r²SCAN-D4": 110.5, "LC-ωPBE-D3(BJ)": 157.5, "ωB97M-V in C-PCM": 155.3}, "range_over_the_methods_kJ_per_mol": 47.0, "that_range_as_percent_of_ωB97M-V's_barrier": 33, "by_ωB97M-V_it_runs": "from the separate reactants to saddle 1", "its_parts_by_ωB97M-V_kJ_per_mol": {"energy_in_a_vacuum": 113.9, "the_continuum": -37.9, "zero_point_energy": 5.0, "thermal_enthalpy": -4.7, "minus_T_times_entropy": 64.8}, "the_same_rise_by_the_structures'_B3LYP-D4_kJ_per_mol": 145.3}, "rates": [{"celsius": 25, "barrier_by_ωB97M-V_kJ_per_mol": 141.1, "log10_of_the_rate_per_second_with_1_mol_per_L_of_etchant_with_its_parts_together": {"ωB97M-V": -11.9, "PBE0-D3(BJ)": -10.6, "r²SCAN-D4": -6.6, "LC-ωPBE-D3(BJ)": -14.8, "ωB97M-V in C-PCM": -14.4}}, {"celsius": 80, "barrier_by_ωB97M-V_kJ_per_mol": 152.9, "log10_of_the_rate_per_second_with_1_mol_per_L_of_etchant_with_its_parts_together": {"ωB97M-V": -9.7, "PBE0-D3(BJ)": -8.6, "r²SCAN-D4": -5.2, "LC-ωPBE-D3(BJ)": -12.2, "ωB97M-V in C-PCM": -11.9}}], "rival_saddles": [{"between_the_same_states_as": "saddle 1", "point": "saddle 2", "what": "Between the two ends of its descents, Si2–O6 forms, Si4–O6 forms, Si2–Si4 breaks, O5–O6 breaks, H22 moves from O6 to O10 and H23 moves from O7 to O5.", "unstable_mode_per_cm": "596i", "that_mode_mostly_changes": ["O5–O6", "Si4–O6", "Si2–O6"], "free_energy_at_25_C_kJ_per_mol": {"ωB97M-V": 145.8, "PBE0-D3(BJ)": 129.5, "r²SCAN-D4": 93.1, "LC-ωPBE-D3(BJ)": 169.7, "ωB97M-V in C-PCM": 145.2}, "energy_without_thermal_terms_by_ωB97M-V_kJ_per_mol": 90.5, "centre": "Si2", "centre's_charge": 0.04, "centre's_neighbours": [{"atoms": "Si2–Si4", "group": "SiH₃(O), which leaves", "length_ang": 2.449, "bond_order": 0.77, "charge": 0.54}, {"atoms": "Si2–Si1", "group": "SiH₃", "length_ang": 2.358, "bond_order": 0.97, "charge": 0.42, "angle_from_the_leaving_atom": 97}, {"atoms": "Si2–Si3", "group": "SiH₃", "length_ang": 2.342, "bond_order": 0.99, "charge": 0.42, "angle_from_the_leaving_atom": 126}, {"atoms": "Si2–O6", "group": "OH(O)(Si)", "length_ang": 2.607, "bond_order": 0.16, "charge": -0.39, "hydrogen_bonds_accepted": 0, "angle_from_the_leaving_atom": 50}, {"atoms": "Si2–H14", "group": "H", "length_ang": 1.491, "bond_order": 0.95, "charge": -0.09, "angle_from_the_leaving_atom": 104}], "other_changing_bonds": [{"atoms": "Si4–O6", "length_ang": 2.138, "bond_order": 0.26}, {"atoms": "O5–O6", "length_ang": 1.674, "bond_order": 0.73}, {"atoms": "O5–H23", "length_ang": 1.062, "bond_order": 0.59}, {"atoms": "O6–H22", "length_ang": 1.064, "bond_order": 0.6}, {"atoms": "O7–H23", "length_ang": 1.439, "bond_order": 0.24}, {"atoms": "O10–H22", "length_ang": 1.462, "bond_order": 0.24}]}], "net_reaction": {"about": "That bond's reaction with the neutral reagent, between separate molecules in the continuum with no explicit water, each at 1 mol/L but for water, which is pure. The path's own products may differ from these, as by taking up water. Against eight measured equilibria, ωB97M-V's net reactions are 28 kJ/mol (109%) too favourable for the four in which HF replaces a borate's OH, and 6 (47%) off on average for the rest.", "smiles": "OO + [SiH3][SiH]([SiH3])[SiH3] >> O + [SiH3]O[SiH]([SiH3])[SiH3]", "free_energy_at_25_C_kJ_per_mol": {"ωB97M-V": -477.9, "PBE0-D3(BJ)": -451.6, "r²SCAN-D4": -464.6, "LC-ωPBE-D3(BJ)": -467.2, "CCSD(T)": -485.8, "ωB97M-V in C-PCM": -480.0}, "energy_without_thermal_terms_by_ωB97M-V_kJ_per_mol": -492.1}, "other_saddles_or_held_points": {"about": "These are the structures' own B3LYP-D4 energies, with no thermal terms, above the reactants' complex. None is on the paths above.", "list": [{"between": ["the products' complex", "an intermediate with the bond whole"], "is_a_saddle": true, "energy_kJ_per_mol": 108.6, "changing_bonds_ang": ["Si–Si 2.43", "Si–O 2.59", "Si–O 1.84", "O–O 1.58", "O–H 1.41", "O–H 1.09", "O–H 1.07", "O–H 1.37"]}]}, "starts_in_the_search": 26417, "doubts": ["Some of these results are doubtful; see the notes after them."], "series": ["Si–SiH₃, with H or SiH₃ on the centre, in which what changes is the number of SiH₃ groups on the centre", "SiH–SiH₃, with SiH₃ or GeH₃ on the centre, in which what changes is the number of GeH₃ groups on the centre", "MH with three M′H₃ groups, one of which leaves, in which what changes is the elements M and M′", "SiH–SiH₃, with SiH₃ or OSiH₃ on the centre, in which what changes is the number of OSiH₃ groups on the centre", "SiH(SiH₃)₂–SiH₃ with each etchant"], "structures_ang": {"the separate cluster": ["Si -0.854 -2.035 -0.219", "Si -0.554 0.232 0.304", "Si -0.176 1.452 -1.663", "Si 1.281 0.477 1.745", "H 0.366 -2.557 -0.890", "H -1.093 -2.835 1.012", "H -2.010 -2.222 -1.136", "H -1.780 0.748 0.977", "H 1.048 0.942 -2.337", "H 0.017 2.896 -1.365", "H -1.322 1.314 -2.602", "H 1.491 1.907 2.096", "H 1.077 -0.292 3.001", "H 2.510 -0.028 1.078"], "the reactants' complex": ["Si -2.974 -0.191 -1.469", "Si -0.955 -1.275 -0.966", "Si 0.846 -0.238 -2.053", "Si -1.052 -3.526 -1.625", "O -0.964 2.806 0.272", "O -0.134 3.762 0.963", "O 1.542 0.576 2.134", "O 2.311 2.511 0.574", "O 2.232 -1.775 1.382", "O -1.033 0.940 2.311", "H -3.202 -0.209 -2.939", "H -4.115 -0.880 -0.809", "H -2.948 1.222 -1.012", "H -0.734 -1.228 0.506", "H 0.940 1.204 -1.707", "H 2.126 -0.896 -1.673", "H 0.676 -0.357 -3.525", "H -1.263 -3.617 -3.094", "H -2.171 -4.231 -0.944", "H 0.218 -4.223 -1.288", "H 0.534 0.665 2.207", "H 0.775 3.411 0.800", "H 1.878 1.286 1.490", "H 1.479 -2.389 1.365", "H -1.103 2.112 0.961", "H 3.113 2.968 0.878", "H 2.475 2.283 -0.356", "H 1.790 -0.359 1.789", "H 2.591 -1.798 0.479", "H -1.306 1.306 3.168", "H -1.571 0.141 2.183"], "saddle 1": ["Si 0.992 -1.459 1.777", "Si -0.355 -2.422 0.116", "Si 1.004 -4.003 -0.967", "Si -1.306 -1.234 -1.751", "O 0.126 1.401 -1.586", "O -0.214 0.076 -0.836", "O 0.346 2.590 2.057", "O 2.002 2.159 0.092", "O -1.580 1.342 1.132", "O -1.913 2.829 -1.197", "H 2.149 -0.754 1.161", "H 0.250 -0.479 2.613", "H 1.538 -2.498 2.696", "H -1.464 -3.174 0.780", "H 1.492 -5.056 -0.033", "H 2.197 -3.325 -1.544", "H 0.282 -4.679 -2.078", "H -2.066 -2.512 -2.150", "H -0.490 -1.088 -2.990", "H -2.491 -0.329 -1.698", "H 0.878 1.753 -1.008", "H 0.671 2.186 2.882", "H -0.516 2.040 1.726", "H 2.582 2.896 -0.167", "H -0.704 2.034 -1.446", "H 1.060 2.453 1.347", "H 2.592 1.406 0.274", "H -2.067 0.779 1.755", "H -1.141 0.738 0.471", "H -1.720 3.779 -1.147", "H -2.133 2.553 -0.283"], "the products' complex": ["Si -2.812 -1.616 1.488", "Si -0.905 -0.358 2.036", "Si 1.094 -1.467 1.486", "Si -0.846 2.708 1.566", "O 1.422 1.214 -2.102", "O -0.969 1.093 1.195", "O -0.686 -1.931 -2.225", "O -1.019 0.750 -1.603", "O 1.962 -1.232 -2.665", "O 2.697 2.114 -0.025", "H -2.800 -2.888 2.258", "H -4.053 -0.863 1.812", "H -2.811 -1.935 0.037", "H -0.907 -0.042 3.492", "H 1.051 -1.973 0.092", "H 1.290 -2.619 2.407", "H 2.249 -0.539 1.622", "H -2.070 3.150 2.276", "H 0.338 2.931 2.429", "H -0.701 3.435 0.286", "H 1.745 0.261 -2.309", "H -1.109 0.833 -0.631", "H -1.201 -2.298 -2.961", "H -0.859 -2.523 -1.475", "H 2.462 3.030 0.192", "H 0.410 1.099 -1.881", "H -1.028 -0.219 -1.789", "H 1.062 -1.609 -2.515", "H 2.535 -1.673 -2.018", "H 1.899 1.549 -1.270", "H 2.559 1.615 0.796"], "saddle 2": ["Si 0.172 -4.249 1.259", "Si -0.439 -1.981 1.049", "Si -1.569 -1.721 -0.987", "Si 1.743 -1.032 1.625", "O 1.614 1.110 -1.046", "O 0.887 -0.028 -0.057", "O -0.176 1.650 -2.706", "O 1.712 3.097 0.637", "O -2.337 2.375 -1.197", "O -0.722 1.654 0.912", "H -0.956 -5.121 0.836", "H 1.342 -4.526 0.386", "H 0.532 -4.563 2.665", "H -1.317 -1.586 2.187", "H -2.684 -2.703 -1.067", "H -2.134 -0.358 -1.129", "H -0.630 -1.984 -2.107", "H 1.908 0.311 2.226", "H 1.872 -1.948 2.818", "H 2.847 -1.439 0.728", "H 1.713 1.913 -0.425", "H 0.157 0.632 0.348", "H 0.845 1.329 -1.745", "H -1.004 1.902 -2.224", "H -0.406 0.870 -3.236", "H 2.369 2.981 1.343", "H 1.881 3.980 0.268", "H -2.658 3.288 -1.271", "H -3.124 1.815 -1.305", "H -1.353 1.943 0.209", "H -0.085 2.391 1.004"]}, "notes_on_the_results": {"doubts": ["By r²SCAN-D4 and ωB97M-V in C-PCM, saddle 2 is lower than saddle 1, so their own lowest path would cross that one."]}, "run_times": ["search by a learned potential (OrbMol-v2) plus a model of solvation, 5 runs (31 atoms): 321 to 897 s each on 32 vCPUs (AMD EPYC, Intel Xeon).", "convergence of saddles, with the descents to their ends, by B3LYP-D4 in C-PCM water, in PySCF, 7 runs (31 atoms): 575 to 2,643 s each on 8 vCPUs (AMD EPYC, Intel Xeon).", "relaxation of the lowest candidates by B3LYP-D4 in C-PCM water, in PySCF, 5 runs (31 atoms): 412 to 579 s each on 8 vCPUs (AMD EPYC, Intel Xeon).", "vibrations by B3LYP-D4 in C-PCM water, in PySCF, 5 runs (31 atoms): 650 to 996 s each on 32 vCPUs (AMD EPYC, Intel Xeon).", "def2-TZVPD single points in PySCF, in four functionals in SMD water, and in ωB97M-V also in C-PCM and a vacuum, 15 runs (3 to 31 atoms): 18 to 1,758 s each on 4 vCPUs (AMD EPYC, Intel Xeon).", "search by a learned potential (OrbMol-v2) plus a model of solvation, 4 runs (14 to 17 atoms): 27 to 549 s each on 16 vCPUs (AMD EPYC, Intel Xeon).", "relaxation of the lowest candidates by B3LYP-D4 in C-PCM water, in PySCF, 9 runs (3 to 17 atoms): 17 to 216 s each on 4 vCPUs (AMD EPYC).", "vibrations by B3LYP-D4 in C-PCM water, in PySCF, 3 runs (14 to 17 atoms): 98 to 222 s each on 16 vCPUs (AMD EPYC, Intel Xeon).", "search by a learned potential (OrbMol-v2) plus a model of solvation, 2 runs (3 to 4 atoms): 10 to 60 s each on 4 vCPUs (AMD EPYC).", "vibrations by B3LYP-D4 in C-PCM water, in PySCF, 2 runs (3 to 4 atoms): 7 to 13 s each on 4 vCPUs (AMD EPYC)."]}